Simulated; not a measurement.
{"material": "amorphous Ta₀.₆Ga₀.₄O₂.₁ on GaN", "family": "amorphous insulators on GaN and silicon carbide", "design": {"channel": "GaN", "host": "Ta", "guest": "Ga", "share": 0.4, "nitrogen": 0}, "what": "one cell of amorphous Ta₀.₆Ga₀.₄O₂.₁", "formula": "Ga14Ta20O71", "method": "Quenched from the melt with the learned potential PET-MAD, which also gave the vibrations, and relaxed with its cell in r²SCAN (our DFT code). The gap with vibrations is from one snapshot, so its difference from the gap at rest is noisy. A gap is at Γ. It passes over one filled level for every 20 anions, and up to as many empty ones that are spread over fewer than ten atoms. The optical permittivity is from r²SCAN in VASP.", "check_against_measurements": {"summary": "Barriers for holes were compared with 18 photoemission values from three groups, mostly of simple oxides on GaN. A change of insulator within one group's values was 0.63 eV off, against 1.03 eV for predicting no change, but among the metal oxides alone it was hardly better than predicting no change. Barriers for electrons failed the same check (1.6 eV off, no better than no change), and oxynitrides, the interface's own dipole and the other properties are unchecked.", "properties": {"barrier for holes": {"bar": "missed, with an error in a change of 0.63 eV, where 0.5 was allowed and predicting no change gives 1.03", "least_change_taken_as_resolved": "0.65 eV"}}, "failed": {"barrier for electrons": "an error in a change of 1.63 eV, against a bar of 0.50 and 1.60 for predicting no change"}}, "known_limit": "Against 12 measured cases on GaN and SiC, ten of this method's conduction edges were within about 0.8 eV, as often high as low. MgO's was about 3 eV too low, and that of an oxide of Al and Ti 1.5 eV too high. So a change in the barrier for electrons between insulators was no better than predicting none.", "caveats": ["By our own rule, a cell is partly crystallised if its cations' strongest Bragg peak is over half a perfect crystal's. Glassy ones have 0.15 to 0.4 of it, and some lie between.", "The hybrid's gaps of these glasses can miss those of real films by about 2 eV either way. Silica's is 9.9 eV against a measured 8.9 (Afanas'ev and Stesmans, 2000), and MgO's barriers on GaN are 2.3 eV for holes and 0.1 for electrons, against a measured 1.2 and 2.8 (Supardan and colleagues, 2019)."], "quench_ps": 13.8, "partly_crystallised": false, "density_g_cm3": 5.867, "optical_permittivity_zz": 3.289, "gap_ev": {"r2scan": 4.291, "hse06": 5.31, "dielectric_dependent_pbe0": 6.601, "dielectric_dependent_pbe0_with_vibrations": 6.364}, "cations": {"Ga": {"anions_around": 4.214, "median_bond_angstrom": 1.851}, "Ta": {"anions_around": 5.5, "median_bond_angstrom": 1.939}}, "largest_force_left_ev_angstrom": 0.038, "structure_from_learned_potential": {"lattice_angstrom": [[11.74, 0.0, 0.0], [0.0, 11.74, 0.0], [0.0, 0.0, 11.74]], "sites_fractional": [["O", 0.9495, 0.2382, 0.1444], ["Ga", 0.0919, 0.2121, 0.059], ["Ta", 0.9806, 0.0399, 0.8274], ["O", 0.8871, 0.4807, 0.9071], ["Ga", 0.9738, 0.7532, 0.9386], ["O", 0.879, 0.8218, 0.3057], ["O", 0.1445, 0.5374, 0.0908], ["Ga", 0.6289, 0.7567, 0.5461], ["O", 0.5845, 0.7314, 0.1789], ["O", 0.0908, 0.3255, 0.4209], ["Ta", 0.0588, 0.5056, 0.9444], ["O", 0.037, 0.1007, 0.9626], ["O", 0.1414, 0.2734, 0.2151], ["Ta", 0.5486, 0.4839, 0.8562], ["O", 0.0822, 0.0145, 0.7], ["O", 0.8744, 0.6217, 0.6974], ["O", 0.5788, 0.3582, 0.7503], ["O", 0.6853, 0.5986, 0.5421], ["O", 0.7001, 0.8052, 0.6922], ["Ta", 0.7895, 0.5542, 0.0368], ["O", 0.0141, 0.5072, 0.5467], ["O", 0.875, 0.2669, 0.3656], ["Ta", 0.7361, 0.7728, 0.2541], ["O", 0.2854, 0.8911, 0.2206], ["O", 0.8126, 0.2634, 0.9068], ["O", 0.6215, 0.0844, 0.6959], ["O", 0.0973, 0.7229, 0.2644], ["O", 0.9694, 0.8886, 0.865], ["O", 0.453, 0.2201, 0.1341], ["O", 0.0002, 0.2212, 0.767], ["O", 0.1998, 0.3118, 0.6321], ["Ta", 0.5023, 0.6004, 0.1897], ["Ta", 0.6554, 0.4604, 0.6041], ["Ta", 0.7362, 0.2022, 0.4335], ["O", 0.5222, 0.013, 0.2366], ["O", 0.0675, 0.3486, 0.9767], ["O", 0.6627, 0.226, 0.2727], ["O", 0.6348, 0.9329, 0.5444], ["Ta", 0.1347, 0.8542, 0.1816], ["O", 0.4719, 0.7397, 0.5585], ["Ta", 0.3053, 0.2477, 0.2223], ["O", 0.3083, 0.1182, 0.3065], ["O", 0.0486, 0.7506, 0.6028], ["O", 0.4275, 0.949, 0.6813], ["O", 0.4451, 0.5922, 0.3345], ["O", 0.0447, 0.4355, 0.7778], ["Ta", 0.9981, 0.3257, 0.2895], ["Ga", 0.5312, 0.2037, 0.7502], ["O", 0.7836, 0.634, 0.1772], ["O", 0.2686, 0.4804, 0.4426], ["Ta", 0.3541, 0.8316, 0.612], ["Ga", 0.2908, 0.5105, 0.0402], ["O", 0.7924, 0.0586, 0.3212], ["O", 0.4645, 0.3857, 0.9513], ["Ta", 0.5047, 0.049, 0.5621], ["Ta", 0.6704, 0.0569, 0.2056], ["O", 0.2927, 0.7515, 0.7344], ["Ga", 0.0416, 0.6, 0.1925], ["O", 0.0523, 0.6475, 0.8426], ["O", 0.0935, 0.8025, 0.0388], ["Ta", 0.8921, 0.3467, 0.8016], ["Ta", 0.0261, 0.6116, 0.671], ["O", 0.259, 0.2688, 0.8655], ["O", 0.3105, 0.3717, 0.0974], ["O", 0.1932, 0.5503, 0.6561], ["Ta", 0.0578, 0.914, 0.5757], ["Ga", 0.2844, 0.602, 0.7711], ["O", 0.7983, 0.3821, 0.685], ["O", 0.6675, 0.7667, 0.3922], ["Ga", 0.4197, 0.466, 0.4229], ["O", 0.8263, 0.0486, 0.7863], ["O", 0.9603, 0.6095, 0.0522], ["Ta", 0.7544, 0.981, 0.6501], ["Ga", 0.3844, 0.9804, 0.3051], ["O", 0.5055, 0.4502, 0.5488], ["Ga", 0.7578, 0.6872, 0.7752], ["Ga", 0.8137, 0.2546, 0.0629], ["Ga", 0.925, 0.9685, 0.3237], ["O", 0.415, 0.3393, 0.3195], ["O", 0.98, 0.4797, 0.2665], ["O", 0.4361, 0.1773, 0.6276], ["O", 0.7957, 0.1089, 0.5499], ["Ga", 0.1403, 0.2973, 0.7731], ["O", 0.4326, 0.5677, 0.8], ["O", 0.787, 0.4076, 0.0941], ["Ta", 0.3718, 0.2489, 0.9752], ["O", 0.5879, 0.1365, 0.4527], ["O", 0.2143, 0.8802, 0.5403], ["O", 0.6624, 0.5573, 0.7547], ["O", 0.6378, 0.556, 0.9762], ["Ga", 0.546, 0.3147, 0.2245], ["O", 0.0382, 0.9747, 0.2126], ["O", 0.4117, 0.9586, 0.4585], ["O", 0.892, 0.9088, 0.611], ["O", 0.712, 0.1367, 0.076], ["O", 0.7226, 0.9096, 0.1656], ["O", 0.2263, 0.5213, 0.8957], ["O", 0.0208, 0.9896, 0.4438], ["Ta", 0.1554, 0.425, 0.5334], ["O", 0.5769, 0.4599, 0.1845], ["O", 0.8163, 0.7003, 0.923], ["O", 0.2533, 0.166, 0.0712], ["O", 0.4746, 0.1658, 0.8896], ["O", 0.3893, 0.6181, 0.0798], ["O", 0.7017, 0.3455, 0.4935]]}, "structure_after_r2scan": {"lattice_angstrom": [[11.914, -0.155, -0.338], [-0.155, 11.506, -0.196], [-0.338, -0.196, 11.847]], "sites_fractional": [["O", 0.9489, 0.2292, 0.1409], ["Ga", 0.0867, 0.2099, 0.0551], ["Ta", 0.9765, 0.0312, 0.8156], ["O", 0.8865, 0.4782, 0.9053], ["Ga", 0.97, 0.7531, 0.9383], ["O", 0.8866, 0.828, 0.3232], ["O", 0.1534, 0.5485, 0.0887], ["Ga", 0.6277, 0.7594, 0.5437], ["O", 0.5957, 0.7223, 0.1863], ["O", 0.0934, 0.3207, 0.4186], ["Ta", 0.0593, 0.5069, 0.9436], ["O", 0.0299, 0.0952, 0.9543], ["O", 0.1424, 0.2744, 0.2133], ["Ta", 0.5444, 0.4846, 0.857], ["O", 0.1052, 0.0163, 0.716], ["O", 0.8697, 0.6163, 0.6971], ["O", 0.5729, 0.3576, 0.7523], ["O", 0.676, 0.5996, 0.5488], ["O", 0.7135, 0.8111, 0.6885], ["Ta", 0.7959, 0.5509, 0.0361], ["O", 0.0117, 0.5043, 0.5452], ["O", 0.8727, 0.2783, 0.3608], ["Ta", 0.7475, 0.7677, 0.2636], ["O", 0.2846, 0.8895, 0.2115], ["O", 0.8094, 0.257, 0.9048], ["O", 0.6243, 0.092, 0.6927], ["O", 0.0989, 0.7311, 0.2678], ["O", 0.9675, 0.8787, 0.8523], ["O", 0.4461, 0.2141, 0.126], ["O", 0.9882, 0.213, 0.7588], ["O", 0.1911, 0.3124, 0.6329], ["Ta", 0.5067, 0.5935, 0.1934], ["Ta", 0.6489, 0.4594, 0.6071], ["Ta", 0.7399, 0.2083, 0.4327], ["O", 0.5265, 0.0039, 0.2295], ["O", 0.0617, 0.3486, 0.9783], ["O", 0.6592, 0.2217, 0.2725], ["O", 0.6348, 0.9329, 0.5436], ["Ta", 0.1302, 0.8639, 0.1879], ["O", 0.472, 0.7373, 0.5554], ["Ta", 0.3011, 0.2447, 0.2132], ["O", 0.3152, 0.1161, 0.2965], ["O", 0.038, 0.7568, 0.6121], ["O", 0.4367, 0.9525, 0.6726], ["O", 0.4436, 0.5897, 0.3315], ["O", 0.0371, 0.4308, 0.7779], ["Ta", 0.9983, 0.3225, 0.2865], ["Ga", 0.5249, 0.2001, 0.749], ["O", 0.7987, 0.6349, 0.1772], ["O", 0.2692, 0.4839, 0.4533], ["Ta", 0.3583, 0.8286, 0.6102], ["Ga", 0.2928, 0.5129, 0.0379], ["O", 0.7955, 0.0626, 0.3256], ["O", 0.457, 0.3858, 0.9445], ["Ta", 0.5087, 0.0506, 0.5501], ["Ta", 0.6729, 0.0518, 0.2048], ["O", 0.3047, 0.7569, 0.7355], ["Ga", 0.0523, 0.6002, 0.1916], ["O", 0.0498, 0.6483, 0.8447], ["O", 0.0795, 0.8129, 0.0454], ["Ta", 0.8851, 0.3392, 0.8021], ["Ta", 0.0185, 0.6117, 0.6724], ["O", 0.2459, 0.2663, 0.8632], ["O", 0.3117, 0.3723, 0.0923], ["O", 0.185, 0.5566, 0.6625], ["Ta", 0.0676, 0.9212, 0.5866], ["Ga", 0.284, 0.6079, 0.7776], ["O", 0.7856, 0.3763, 0.6901], ["O", 0.6804, 0.7595, 0.3976], ["Ga", 0.4144, 0.4672, 0.4213], ["O", 0.8159, 0.0455, 0.802], ["O", 0.966, 0.6055, 0.0527], ["Ta", 0.7557, 0.9912, 0.6554], ["Ga", 0.3916, 0.9788, 0.2946], ["O", 0.5014, 0.4414, 0.5469], ["Ga", 0.7589, 0.6878, 0.7731], ["Ga", 0.8123, 0.2464, 0.0582], ["Ga", 0.9308, 0.9799, 0.3353], ["O", 0.414, 0.3402, 0.3129], ["O", 0.9937, 0.4787, 0.2628], ["O", 0.4391, 0.1779, 0.6151], ["O", 0.7937, 0.1207, 0.5551], ["Ga", 0.1284, 0.2913, 0.7661], ["O", 0.4295, 0.5694, 0.8014], ["O", 0.7927, 0.4033, 0.0917], ["Ta", 0.3648, 0.2463, 0.9689], ["O", 0.5926, 0.1359, 0.4479], ["O", 0.2145, 0.8784, 0.5449], ["O", 0.6553, 0.5608, 0.7581], ["O", 0.6427, 0.5512, 0.9795], ["Ga", 0.5416, 0.3076, 0.2237], ["O", 0.0409, 0.9862, 0.2303], ["O", 0.4125, 0.9542, 0.4473], ["O", 0.9073, 0.9439, 0.6375], ["O", 0.7097, 0.128, 0.076], ["O", 0.7295, 0.9026, 0.1738], ["O", 0.2236, 0.5257, 0.8953], ["O", 0.0236, 0.0038, 0.4618], ["Ta", 0.1542, 0.4279, 0.5358], ["O", 0.5802, 0.453, 0.1852], ["O", 0.8172, 0.6985, 0.9239], ["O", 0.2449, 0.1634, 0.063], ["O", 0.46, 0.1636, 0.8791], ["O", 0.4008, 0.6179, 0.0758], ["O", 0.702, 0.3536, 0.49]]}, "run_times": ["r²SCAN and HSE06 on the channel's crystal in our DFT code (4 atoms): 11 s on 16 vCPUs (Intel Xeon).", "melt, quench and vibrations of the glass with PET-MAD, 6 runs (105 atoms): 2,636 to 2,889 s each on 4 vCPUs (AMD EPYC).", "r²SCAN relaxation of the glass in our DFT code, 6 runs (105 atoms): 192 to 932 s each on 16 vCPUs (AMD EPYC, Intel Xeon).", "levels of the glass in our DFT code, once with HSE06 and twice with dielectric-dependent PBE0, 6 runs (105 atoms): 303 to 545 s each on 16 vCPUs (AMD EPYC, Intel Xeon).", "melt and quench of the insulator on the channel with PET-MAD, 10 runs (289 atoms): 1,461 to 2,188 s each on 16 vCPUs (AMD EPYC).", "r²SCAN relaxation of the stack in our DFT code, 10 runs (379 atoms): 429 to 656 s each on 16 vCPUs (AMD EPYC, Intel Xeon)."]}